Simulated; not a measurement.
{"formula": "MnPd4Al", "space_group": "C2/m", "property": "electric field gradients and quadrupole couplings", "method": {"name": "r²SCAN", "program": "our DFT code", "known_error": "In our tests on 74 crystals, none a known magnet or with a U, 83 quadrupole couplings lay typically 10% from the measured ones, but small ones can be far off, and in four salts with nearly degenerate d orbitals Fe's Mössbauer splittings were mostly 1.6 to 3 times too large."}, "notes": ["The gradients are for atoms at rest. Vzz is the tensor's principal value of largest size. A coupling is the size of eQVzz/h, for the isotope's tabulated quadrupole moment Q (Stone, IAEA, INDC(NDS)-0833, 2021). A site's number counts its element's sites in the structure's order.", "The gradients are those of the magnetic state, whose order, uneven filling of the orbitals or slight distortion can give a site a gradient or an asymmetry that the structure's symmetry forbids. Where it makes a site's atoms differ, the largest is given. An NQR line leaves out the hyperfine field of that order, which would split it.", "The remaining notes are on the crystal's structure and ground state.", "r²SCAN can give a metal moments that are too large, or that the real one lacks, and can choose the wrong order."], "caution": "Some of these results are doubtful; see the notes after them.", "values": {"sites": {"Mn": {"Vzz_1e21_V_per_m2": 0.5, "asymmetry": 0.78, "isotope": "55Mn", "quadrupole_coupling_size_MHz": 3.96, "highest_NQR_line_MHz": 1.08}, "Pd1": {"Vzz_1e21_V_per_m2": 1.75, "asymmetry": 0.3, "isotope": "105Pd", "quadrupole_coupling_size_MHz": 27.9, "highest_NQR_line_MHz": 8.23}, "Pd2": {"Vzz_1e21_V_per_m2": 1.45, "asymmetry": 0.19, "isotope": "105Pd", "quadrupole_coupling_size_MHz": 23.1, "highest_NQR_line_MHz": 6.88}, "Al": {"Vzz_1e21_V_per_m2": -0.46, "asymmetry": 0.93, "Vzz_axis": "at 37° to its shortest bond (to Pd)", "isotope": "27Al", "quadrupole_coupling_size_MHz": 1.62, "highest_NQR_line_MHz": 0.433}}}, "structure": {"cell": {"a": 10.65, "b": 2.905, "c": 5.889, "beta": 105.91}, "sites": [["Mn", "2a", 0, 0, 0], ["Pd", "4i", 0.3439, 0, 0.1798], ["Pd", "4i", 0.3476, 0, 0.6654], ["Al", "2c", 0, 0, 0.5]], "relaxed_in": "r²SCAN", "starting_structure": "a calculated one from the Alexandria database"}, "ground_state": {"method": "r²SCAN", "program": "our DFT code", "energy_above_hull_meV_per_atom": 31, "magnetic_order": "antiferromagnetic"}, "notes_on_the_results": {"notes": ["By Löwdin's projections, Al's p orbital along the axis of Vzz holds 0.80 electrons, and the two across it 0.74 each on average. These counts move charge from anions to cations, so they compare only between sites with like neighbours, and to about 0.03 electron. In our tests an imbalance of under 0.2 electron followed the gradient poorly.", "The gradient at Pd1 and Pd2 is what is left of large parts that cancel. In our repeats of gradients over 0.3 × 10²¹ V/m² that passed our other checks, our DFT code's and VASP's sizes differed by over a quarter at 3 of 36 sites of Pd and 12 of 55 of Pt.", "At Mn, Pd1 and Pd2, a coarser mesh of k-points may change the gradient by up to a quarter, or by 0.04 × 10²¹ V/m² where it is small.", "Where the asymmetry is near 1, Vzz's sign and axis say little.", "The remaining notes are on the crystal's structure and ground state.", "In its magnetic order, a distortion strains the crystal by up to 0.2%, which is averaged out in the structure that is given."]}, "run_times": {"this_property": ["Our DFT code, r²SCAN single point with electric field gradients, 2 runs (12 atoms, spin-polarised): 53 s (567 k-points) and 2.2 min (1,170 k-points) on 16 vCPUs (AMD EPYC).", "Our DFT code, r²SCAN single point (12 atoms, 567 k-points, spin-polarised): 2.4 min on 16 vCPUs (Intel Xeon).", "Together these used 89 vCPU-minutes."]}}